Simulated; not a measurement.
{"formula": "MgHgO2", "space_group": "R-3m", "property": "refractive index and optical absorption", "method": {"name": "r²SCAN by independent particles, moved to HSE06's gap, without excitons, local fields, phonons or spin–orbit coupling", "program": "dft", "known_error": "In our tests on 54 crystals with direct gaps over 1.2 eV, it missed the refractive index measured below the gap by 3% on average, while Abbe numbers were about a quarter too high, and absorption near the edge was often only half the measured."}, "notes": ["If p, d or f levels of Hg form a band edge, spin–orbit coupling mixes them, which can brighten a weak or forbidden transition, though not one that parity forbids, and can shrink the spread between polarisations.", "The onsets share the error of HSE06's gap. In our tests on 150 semiconductors to which it gave 1 to 4 eV, HSE06 missed the measured gap by 0.3 eV on average, and was up to about 1 eV too narrow in ionic ones.", "Coordinates of k are in the reciprocal axes of the conventional cell.", "The remaining notes are on the crystal's structure and ground state.", "The gap in r²SCAN is typically 20 to 30% too narrow, by our tests.", "With spin–orbit coupling a gap in r²SCAN is usually too narrow, so it needn't be nearer the real one than the gap without."], "caution": "Some of these results are doubtful; see the notes after them.", "structure": {"cell": {"a": 3.199, "c": 18.041}, "sites": [["Mg", "3a", 0, 0, 0], ["Hg", "3b", 0, 0, 0.5], ["O", "6c", 0, 0, 0.3905]], "relaxed_in": "r²SCAN", "starting_structure": "a calculated one, made by putting other elements into a structure from the Materials Project or the Crystallography Open Database and relaxing it with the learned potential PET-OMat"}, "values": {"refractive_index_at_long_wavelengths": 2.21, "electronic_permittivity": 4.86, "refractive_index_at_589_nm": 2.3, "refractive_index_at_589_nm_by_polarisation": {"across c": 2.15, "along c": 2.57}, "birefringence_at_long_wavelengths": 0.374, "birefringence_at_589_nm": 0.419, "abbe_number": 17, "onset_of_direct_absorption_at_1_per_μm_eV": 3.85, "onset_above_band_gap_eV": 0.64, "onset_of_direct_absorption_at_10_per_μm_eV": 4.46, "direct_absorption_at_589_nm_per_μm": 0, "efficiency_of_an_ideal_solar_cell_0.5_μm_thick_by_direct_absorption_percent": 0.2}, "ground_state": {"method": "r²SCAN", "program": "dft", "energy_above_hull_meV_per_atom": 0, "magnetic_order": "none"}, "notes_on_the_results": {"notes": ["Every transition is moved up by 0.83 eV, which makes the least direct gap 3.68 eV, as in HSE06. The band gap in HSE06 is 3.21 eV, and without phonons nothing is absorbed between the two.", "The transition across r²SCAN's least direct gap, at a point near k = (0, 0.47, 1.48), is weak: its Kane energy 2|p|²/m is 0.03 eV, as a mean over polarisations (0.04 across c and 0.00 along c). The first transition at that point whose mean Kane energy is 1 eV or more lies 1.17 eV higher.", "Some polarisation reaches 1 per μm at 3.84 eV, and at 3.99 eV all of them do, a spread of 0.16 eV. By axis, it is first reached at 3.84 eV across c and 3.99 eV along c.", "Up to 11 eV, the mean ε₂, smoothed, has a peak of 11 at 5.4 eV.", "Spin–orbit coupling, which is left out, narrows the least direct gap by 0.07 eV, and may move the onsets by as much."]}, "run_times": {"this_property": ["HSE06 single point with band energies (4 atoms, 196 k-points, bands at 3 k-points): 9 s on 16 vCPUs (AMD EPYC).", "r²SCAN single point with independent-particle optics, 2 runs (4 atoms, 432 k-points): 2 s (1 k-point for the optics, 8 empty bands) and 19 s (13 empty bands) on 4 vCPUs (AMD EPYC).", "Together these used 3.8 vCPU-minutes."]}}